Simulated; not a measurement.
{"formula": "Zr2SiSb3", "space_group": "P-4m2", "property": "electric field gradients and quadrupole couplings", "method": {"name": "r²SCAN", "program": "dft", "known_error": "In our tests on 74 crystals, 83 quadrupole couplings of various elements lay typically 10% from the measured ones, and within 25% four times in five, though small ones can be far off."}, "notes": ["The gradients are for atoms at rest. Vzz is the tensor's principal value of largest size. A coupling is the size of eQVzz/h, for the isotope's tabulated quadrupole moment Q (Stone, IAEA, INDC(NDS)-0833, 2021). A site's number counts its element's sites in the structure's order.", "Spin–orbit coupling is left out, which can move the gradients at and beside Sb. In our tests it moved some heavy elements' by next to nothing, and Bi's in Bi₂Se₃ by over half."], "caution": "Some of these results are doubtful; see the notes after them.", "structure": {"cell": {"a": 3.912, "c": 8.7}, "sites": [["Zr", "2g", 0, 0.5, 0.2538], ["Si", "1a", 0, 0, 0], ["Sb", "1b", 0.5, 0.5, 0], ["Sb", "2g", 0, 0.5, 0.6129]], "relaxed_in": "r²SCAN", "starting_structure": "a calculated one, made by putting other elements into a structure from the Materials Project or the Crystallography Open Database and relaxing it with the learned potential PET-OMat"}, "values": {"sites": {"Zr": {"Vzz_1e21_V_per_m2": -1.99, "asymmetry": 0.6, "isotope": "91Zr", "quadrupole_coupling_size_MHz": 8.47, "highest_NQR_line_MHz": 2.39}, "Si": {"Vzz_1e21_V_per_m2": -6.43, "asymmetry": 0.0}, "Sb1": {"Vzz_1e21_V_per_m2": -28.4, "asymmetry": 0.0, "Vzz_axis": "along c", "isotope": "121Sb", "quadrupole_coupling_size_MHz": 373, "highest_NQR_line_MHz": 112}, "Sb2": {"Vzz_1e21_V_per_m2": 6.2, "asymmetry": 0.1, "Vzz_axis": "along c (towards a neighbouring Zr)", "isotope": "121Sb", "quadrupole_coupling_size_MHz": 81.4, "highest_NQR_line_MHz": 24.4}}}, "ground_state": {"method": "r²SCAN", "program": "dft", "energy_above_hull_meV_per_atom": 13, "magnetic_order": "none"}, "notes_on_the_results": {"notes": ["By Löwdin's projections, Sb1's p orbital along the axis of Vzz holds 1.32 electrons, and the two across it 1.01 each on average; Sb2's p orbital along the axis of Vzz holds 1.15 electrons, and the two across it 1.18 each on average. These counts move charge from anions to cations, so they compare only between sites with like neighbours, and to about 0.03 electron. In our tests such counts followed large changes of a gradient, but not always those of about 10%.", "At Zr and Si, a coarser mesh of k-points may change the gradient by up to a quarter, or by 0.04 × 10²¹ V/m² where it is small."]}, "run_times": {"this_property": ["r²SCAN single point with electric field gradients (6 atoms, 2,904 k-points): 11 s on 16 vCPUs (AMD EPYC).", "r²SCAN single point with electric field gradients (6 atoms, 1,280 k-points): 22 s on 4 vCPUs (AMD EPYC).", "r²SCAN single point (6 atoms, 648 k-points): 19 s on 4 vCPUs (AMD EPYC).", "Together these used 5.7 vCPU-minutes."]}}